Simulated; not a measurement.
{"formula": "C20H16N4O16Pr2", "space_group": "P-1", "property": "band gap", "method": {"name": "HSE06, without phonons or spin–orbit coupling", "program": "our DFT code", "known_error": "In our tests on crystals other than halides to which it gave 4 to 6 eV, HSE06 missed 14 measured band gaps by 0.4 eV on average, nearly always too narrow, and 28 edges of absorption by as much, either way."}, "notes": ["Real 4f levels can lie within the gap, and absorb light below it.", "Coordinates of k are in the reciprocal axes of the conventional cell.", "The remaining notes are on the crystal's structure and ground state.", "Pr is calculated as trivalent, with its 4f electrons held in the core, so their moment and levels are left out. Its PAW file is pslibrary's, regenerated with an added f projector that was set by agreement with VASP.", "Pr's filled 4f level can really lie above the anions' bands, and narrow the gap greatly. Pr₂O₃'s measured optical gap is 3.9 eV (quoted by Boust et al., arXiv:2110.00400), while in our test HSE06 gave 5.3 with Pr's 4f shell frozen."], "values": {"band_gap_eV": 4.38, "gap_type": "indirect, but nearly direct", "valence_top_at": "Γ", "conduction_bottom_at": "zone-boundary point k = (0.5, −0.5, 0.5)", "least_direct_gap_eV": 4.4, "least_direct_gap_at": "Γ"}, "structure": {"cell": {"a": 7.53, "b": 9.056, "c": 9.719, "alpha": 117, "beta": 92.61, "gamma": 99.71}, "sites": [["N", "2i", 0.0842, 0.2254, 0.0045], ["N", "2i", 0.1741, 0.7259, 0.8978], ["H", "2i", 0.0272, 0.2056, 0.2094], ["H", "2i", 0.1601, 0.2706, 0.7372], ["H", "2i", 0.2163, 0.2085, 1.0044], ["H", "2i", 0.2533, 0.2666, 0.4297], ["H", "2i", 0.2611, -0.0553, 0.5617], ["H", "2i", 0.3393, 0.1292, 0.4425], ["H", "2i", 0.4044, 0.1041, 0.6658], ["H", "2i", 0.4246, 0.623, 0.0497], ["Pr", "2i", 0.3803, 0.6592, 0.6779], ["C", "2i", 0.0106, 0.7311, 0.0902], ["C", "2i", 0.0175, 0.7684, 0.8831], ["C", "2i", 0.0328, 0.291, 0.7824], ["C", "2i", 0.0437, 0.6596, 0.4349], ["C", "2i", 0.0948, 0.6612, 0.2882], ["C", "2i", 0.1744, 0.7022, 0.029], ["C", "2i", 0.2628, 0.6333, 0.2292], ["C", "2i", 0.3011, 0.6526, 0.0984], ["C", "2i", 0.3976, 0.5638, 0.287], ["C", "2i", 0.4483, 0.0456, 0.9663], ["O", "2i", 0.1145, 0.4124, 0.5659], ["O", "2i", 0.1573, 0.7468, 0.5582], ["O", "2i", 0.3176, 0.0553, 0.5725], ["O", "2i", 0.3412, 0.1961, 0.3853], ["O", "2i", 0.3582, 0.5069, 0.384], ["O", "2i", 0.3977, 0.9737, 0.8231], ["O", "2i", 0.422, 0.188, 0.0633], ["O", "2i", 0.4538, 0.448, 0.7662]], "relaxed_in": "r²SCAN+rVV10", "starting_structure": "a measured one from the Crystallography Open Database"}, "ground_state": {"method": "r²SCAN+rVV10", "program": "our DFT code", "energy_above_hull_meV_per_atom": 137, "band_gap_eV": 3.56, "magnetic_order_without_4f_moments": "none"}, "run_times": {"this_property": ["Our DFT code, HSE06 single point with band energies (58 atoms, 12 k-points, bands at 6 k-points): 9.1 min on 16 vCPUs (AMD EPYC)."]}}